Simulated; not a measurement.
{"formula": "BaLaNiTe3", "space_group": "Cmcm", "property": "relaxed structure and formation energy", "method": {"name": "r²SCAN+rVV10", "program": "dft"}, "notes": ["A learned potential took the relaxation's first steps, and DFT finished it. No distortion of lower symmetry was looked for, except any that an order of spins or orbitals brings, so the crystal may be unstable against one.", "The values with spin–orbit coupling rest on a further run, with no atom moved and the spins started along c. All the others leave it out.", "The hull is built from a list of measured and predicted phases of these elements, in the same method. Most of those were relaxed by a learned potential and then loosely by DFT, which in a few left the potential's cell as it was.", "In our tests the cohesive energies of 22 transition metals missed by 0.4 eV per atom on average, and a compound carries its elements' errors in proportion.", "A label such as Te1 counts that element's sites, in the structure's order.", "Our list of phases has no other structure of this formula, so none was compared.", "Its gap is called direct or indirect in the zone of the magnetic cell, which is twice as large as the crystal's primitive cell and folds its bands.", "Its band edges weren't searched for again with spin–orbit coupling, so its gap with that may be too wide. Its two gaps alone don't show whether spin–orbit coupling has inverted the bands.", "r²SCAN's large moments can open a gap in a chalcogenide or pnictide of Fe, Co or Ni that is really a metal, as FeSe is, though a real gap may also be over twice as wide.", "r²SCAN+rVV10 can choose the wrong magnetic order, or give one to a crystal that really has none."], "values": {"formation_energy_eV_per_atom": -1.425, "energy_above_hull_meV_per_atom": 105, "cohesive_energy_eV_per_atom": 4.57, "band_gap_eV": 0.23, "gap_is_direct": false, "least_direct_gap_eV": 0.4, "density_g_per_cm3": 6.07, "volume_Å3_per_atom": 32.74, "magnetic_order": "antiferromagnetic", "kind_of_order_is_decided_in_this_method": true, "net_moment_μB_per_formula_unit": 0.0, "formation_energy_with_spin_orbit_eV_per_atom": -1.418, "band_gap_with_spin_orbit_eV": 0.12, "dimensions_of_bonding": 3, "is_polar": false, "nearest_neighbours_Å": {"Ni–Te": 2.63, "La–Te": 3.13, "Ba–Te": 3.49}, "neighbours": {"Ba": "8 Te (2 at 3.49, 4 at 3.50 and 2 at 4.15 Å) and 3 Ni (2 at 3.88 and 1 at 4.02 Å) [1 more Te at 4.52 Å]", "La": "6 Te (2 at 3.13 and 4 at 3.19 Å) [LaTe₆ octahedron, angles 85 to 95°]", "Ni": "4 Te (2 at 2.63 and 2 at 2.66 Å) [NiTe₄ tetrahedron, angles 108 to 118°]", "Te1": "2 Ni at 2.66 Å (118° apart), 2 La at 3.13 Å and 2 Ba at 3.49 Å", "Te2": "1 Ni at 2.63 Å, 2 La at 3.19 Å and 3 Ba (2 at 3.50 and 1 at 4.15 Å)"}, "shortest_distances_of_other_pairs_Å": {"La–Ni": 3.81}, "lowest_mixture_of_other_formulas": [{"formula": "BaLa2Te4", "space_group": "I-42d", "share_of_atoms": 0.583, "formation_energy_eV_per_atom": -1.958, "structure_is_by_analogy": true}, {"formula": "Ni3Te2", "space_group": "R32", "share_of_atoms": 0.208, "formation_energy_eV_per_atom": -0.168, "structure_is_by_analogy": true}, {"formula": "BaTe", "space_group": "Fm-3m", "share_of_atoms": 0.167, "formation_energy_eV_per_atom": -2.114, "structure_is_from": "the Materials Project"}, {"formula": "Ni", "share_of_atoms": 0.042}], "energy_above_that_mixture_meV_per_atom": 105}, "structure": {"cell": {"a": 4.559, "b": 14.32, "c": 12.037}, "sites": [["Ba", "4c", 0, 0.2546, 0.25], ["La", "4a", 0, 0, 0], ["Ni", "4c", 0, 0.5352, 0.25], ["Te", "4c", 0, 0.9389, 0.25], ["Te", "8f", 0, 0.3564, 0.5732]], "relaxed_in": "r²SCAN+rVV10", "before_relaxation": {"source": "a calculated one from the Alexandria database", "space_group": "Cmcm", "cell": {"a": 4.492, "b": 14.938, "c": 11.959}, "sites": [["Ba", "4c", 0, 0.2546, 0.25], ["La", "4a", 0, 0, 0], ["Ni", "4c", 0, 0.5288, 0.25], ["Te", "4c", 0, 0.9343, 0.25], ["Te", "8f", 0, 0.3599, 0.5774]]}}, "notes_on_the_results": {"notes": ["Through its 8 Te, Ba shares faces with 2 Ba, edges with 4 Ba, 6 La and 3 Ni, and corners with 4 La and 4 Ni. Through its 6 Te, La shares edges with 6 Ba, 2 La and 4 Ni, and corners with 4 Ba and 2 La (La–Te–La 148°). Through its 4 Te, Ni shares edges with 3 Ba and 4 La, and corners with 4 Ba and 2 Ni (Ni–Te–Ni 118°).", "The formation energy is relative to bcc Ba, double hcp La, ferromagnetic fcc Ni and trigonal Te.", "The Ni₃Te₂ in the mixture lies 9 meV per atom below a measured form, which is in space group P2_1/m (COD 1533591)."], "on_the_method": {"known_error": "On compounds with a large volume per atom in our tests, it missed measured formation enthalpies by 0.06 eV per atom and volumes by 1.7% on average. Its competing phases and elements may have used any of our builds. Put on one zero, their energies agreed within 0.13 meV per atom in nine of ten, but about one magnetic run in fifty ended in another state."}}, "run_times": {"relaxation_and_ground_state": ["The learned potential PET-OMat, first guess at the structure, which DFT may not use (12 atoms): 9 s on 4 vCPUs (Intel Xeon).", "r²SCAN+rVV10 single point, 2 runs (12 atoms): 25 s (108 k-points, light settings) and 36 s (24 k-points, spin-polarised) on 4 vCPUs (Intel Xeon).", "r²SCAN+rVV10 single point, 22 runs (spin-polarised): from 9 s (12 atoms, 144 k-points, light settings) to 2.2 min (24 atoms, 160 k-points) on 16 vCPUs, summing to 18 min.", "r²SCAN+rVV10 relaxation, 5 runs (spin-polarised): from 25 s (12 atoms, 120 k-points, 6 steps) to 2.5 min (24 atoms, 48 k-points, 12 steps) on 16 vCPUs, summing to 6.5 min.", "r²SCAN+rVV10 single point with band energies, 4 runs (24 atoms, spin-polarised): from 24 s (20 k-points, bands at 15 k-points) to 7.4 min (160 k-points, bands at 76 k-points) on 16 vCPUs, summing to 12 min.", "r²SCAN+rVV10+SOC single point with band energies (24 atoms, 20 k-points, bands at 15 k-points): 3.0 min on 16 vCPUs (Intel Xeon).", "Together these used 11 vCPU-hours."]}}